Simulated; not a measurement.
{"formula": "K2TeO3", "space_group": "P-3", "property": "point defect", "of": {"defect": "Nb on Te's site"}, "method": {"name": "r²SCAN supercell at one k-point, searched from several starting structures in PBEsol, relaxed in VASP, given its energies by single points in our DFT code, corrected for its size, and set against HSE06's band edges", "program": "VASP 6.6.1 for the supercells' structures, with our DFT code for their energies, our DFT code for the band edges and the permittivity, and pydefect 0.10.1 for the correction", "known_error": "Twenty donors' levels were 0.15 eV from measured ones on average, but the seven deeper than 0.1 eV were 0.4 off and the worst 1.4; formation energies were 0.5 eV off for Schottky and Frenkel pairs, nearly all in halides, and a like calculation of neutral oxygen vacancies was 0.8 eV off. All those tests but the oxygen vacancies' had VASP's energies for the supercells, and not our DFT code's. The cells weren't relaxed again in our DFT code, which would usually change the energies only slightly. A capture's relaxation and emission peak are more sensitive to that."}, "notes": ["Charges from +2 to −1 were calculated, in a supercell of 72 atoms whose images lie 10.9 Å apart. There, at one mean-value k-point, away from Γ, VASP relaxed eleven defect structures with PBEsol, and then, with r²SCAN, the best at each charge that the defect held. A relaxation stops, often at its first step in the second functional, once it is predicted to gain under 4 meV more in the first or 8 meV in the second, and that gain is counted. One that runs out of steps may have up to 50 meV left. The size correction (after Kumagai and Oba) uses a static permittivity of 5.6 to 7.1 by axis.", "Where Nb has a partly filled d or f shell, its levels are less sure, since r²SCAN misplaces such a shell.", "The remaining notes are on the crystal's structure and ground state.", "The gap in r²SCAN is typically 20 to 30% too narrow, by our tests."], "caution": "Some of these results are doubtful; see the notes after them.", "structure": {"cell": {"a": 6.293, "c": 7.045}, "sites": [["K", "1a", 0, 0, 0], ["K", "1b", 0, 0, 0.5], ["K", "2d", "1/3", "2/3", 0.1211], ["Te", "2d", "1/3", "2/3", 0.6419], ["O", "6g", 0.1058, 0.3792, 0.7635]], "relaxed_in": "r²SCAN", "starting_structure": "a measured one from the Crystallography Open Database"}, "values": {"host_band_gap_eV": 4.76, "stable_charges": [1, 0, -1], "transition_levels": [{"charges": "+1/0", "above_valence_band_eV": 3.82, "below_conduction_band_eV": 0.94}, {"charges": "0/-1", "above_valence_band_eV": 3.98, "below_conduction_band_eV": 0.77}], "formation_energy_with_fermi_level_at_valence_band_top_eV": {"+2": -0.56, "+1": -0.92, "0": 2.9, "-1": 6.89}, "formation_energy_with_fermi_level_in_mid_gap_eV": 1.46, "growth_for_these_energies": {"favours_the_defect": "most", "chemical_potentials_from_elements_at_0_K_eV": {"Nb": -6.16, "Te": -0.47}, "in_equilibrium_with": ["solid K₂Te from the Materials Project", "solid K₃NbO₄ (structure by analogy)", "solid KNbO₃ from the Materials Project"]}, "unpaired_electrons": {"+1": 0, "0": 1, "-1": 0}, "capture_of_a_carrier": {"charge_before": 0, "captures": "hole", "zero_phonon_line_eV": 3.82, "relaxation_energy_eV": 2.79, "mean_phonon_energy_meV": 26, "huang_rhys_factor": 108.3, "classical_barrier_to_nonradiative_capture_eV": 0.1, "emission_peak_if_radiative_eV": 1.03, "emission_width_at_300_K_eV": 0.93}}, "ground_state": {"method": "r²SCAN", "program": "our DFT code", "energy_above_hull_meV_per_atom": 0, "magnetic_order": "none"}, "notes_on_the_results": {"notes": ["Aligned by the mean electrostatic potential, HSE06's valence-band top lies 0.59 eV below r²SCAN's, and its conduction-band bottom 0.28 eV above r²SCAN's, whose gap is 3.89 eV with the supercell's settings. These values leave out spin–orbit coupling, which hardly changes the ground state's gap. Unless it is said below, a deep level stays put while those edges move, so its depth changes by that edge's shift.", "The formation energies and levels are from single points in our DFT code with r²SCAN, at the same k-point, on the structures that VASP relaxed: the perfect cell's and the defect's at charges of +2, +1, 0 and −1. The elements' energies are our DFT code's too, as the chemical potentials are. The structures, the spins, the orbitals that decide which states count and the relaxation that follows a capture are VASP's. So are r²SCAN's own gap and band edges above, and the energy by which the perfect crystal traps a carrier, which therefore compares only roughly with the energies here.", "At a charge of +1, it has 3 O at 1.86 Å, where Te had 3 O at 1.86 Å, and 6 O atoms have moved 1.0 to 1.3 Å towards the defect's site. At a charge of 0, with one unpaired electron and 78% of the atoms' spin on one Nb, it has 3 O at 1.84 Å, where Te had 3 O at 1.86 Å. At a charge of −1, it has 3 O at 1.86 Å, where Te had 3 O at 1.86 Å, and lies 0.4 Å off the site.", "At a charge of 0 the defect can capture a hole from the valence-band top, which frees 3.82 eV. The atoms then move, by 15.8 amu^½ Å in mass-weighted distance, and give 2.79 eV to phonons, so the emission peaks at 1.03 eV. Of that relaxation, 0.49 eV is the correction for the cell's size, mostly for the ions' polarisation beyond it. The motion and its forces are only those within the cell. By the forces that set off that motion, the phonons' mean energy is 26 meV, and so the Huang–Rhys factor is 108. That makes the band 0.63 eV wide at half its height in the cold, and 0.93 eV at 300 K. The two states' parabolas cross 0.10 eV up, which is the classical barrier to capture without light. Any error in HSE06's gap passes into these energies. Stiff modes rule the phonons' mean energy, so the Huang–Rhys factor is a lower bound. This isn't the light of a transition within Nb's own d or f shells, which wasn't calculated. The hole is taken from its band's edge, though by this method it first traps itself in this crystal, by 0.63 eV, which would lower the zero-phonon line by as much. In our tests in GaN, this method's emission peaks were 0.15 to 0.9 eV too low.", "O₂ is taken as no richer than at 1000 K and 1 bar, and all else is at 0 K. With the Fermi level less than 0.92 eV above the valence-band top its energy is below zero, so it would form until it had pushed the Fermi level back.", "At a charge of +2, where it isn't stable, the last carriers may be the band's own, which only so small a cell holds near the defect. By this method, the last electron at a charge of −1 is bound hardly more deeply, if at all, than one that traps itself in the perfect crystal, which gains 0.63 eV with its self-interaction avoided. So it may belong or pass to the host, and that charge may not be stable. The charge 0 is stable by only 0.08 eV, which is within this method's error, so it may not be stable at all. Each charge's spin was chosen at a k-point that splits degenerate levels, and in PBEsol unless another came close there, so a higher one may be the true one. Only the nearest neighbours are listed, so longer bonds may be left out. HSE06 often makes so wide a gap too narrow, by a few tenths of an eV or, in the widest, by over 2 eV, so levels may lie further from one edge or both than is given, and one just inside the true gap may be missed. The edges' error also passes into the formation energies of charged states, and of those with a shallow or localised carrier.", "Another form of this crystal is 3 meV per atom lower, so this one may be unstable to a distortion that this supercell can't hold."]}, "run_times": {"this_property": ["Our DFT code, r²SCAN single point (12 atoms, 4×4×4 k-mesh): 8 s on 4 vCPUs (AMD EPYC).", "Our DFT code, HSE06 single point with band energies (12 atoms, 3×3×3 k-mesh, bands at 3 k-points): 43 s on 16 vCPUs (AMD EPYC).", "Our DFT code, r²SCAN single point with band energies (12 atoms, 81 k-points, bands at 4 k-points): 9 s on 4 vCPUs (AMD EPYC).", "Our DFT code, r²SCAN DFPT Γ-point phonons, permittivity and Born charges with their ground state (12 atoms, 4×4×4 k-mesh, further k-points of its own for the field's response): 24 s on 16 vCPUs (AMD EPYC).", "pydefect, finite-size charge corrections, 13 runs: 2 to 3 s each on 4 vCPUs (AMD EPYC), summing to 29 s.", "Our DFT code, r²SCAN single point, 5 runs (72 atoms, 1 k-point): from 57 s (charged cell) to 2.6 min (spin-polarised, charged cell) on 4 vCPUs (Intel Xeon), summing to 8.4 min.", "Its runs, timed or not, include those on the perfect crystal, and any on an element, but not those behind its hull of competing phases."]}}